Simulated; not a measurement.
{"formula": "V4Fe3Ru", "space_group": "P4/mmm", "property": "magnetocrystalline anisotropy and orbital moments", "method": {"name": "r²SCAN with spin–orbit coupling, in the projected form, by second variation, summed by tetrahedra, without the spins' canting", "program": "dft", "known_error": "On 20 ferromagnetic metals in our tests, given their measured structures and orders, it had the measured easy direction for 16 and the anisotropy constant within a factor of two for 10, but another order can reverse its sign. r²SCAN has no unique form for spins that can tilt. On 60 random magnets with small cells, in the DFT code but with smearing, older PAW data and coarser k-meshes, the spin–orbit part in its multicollinear form, which we trust less, differed from the projected form's by a median of 21%, and had the other sign for 6."}, "notes": ["The anisotropy is for 0 K, and includes the dipolar energy. We haven't tested the orbital moments against measurements.", "The remaining notes are on the crystal's structure and ground state.", "r²SCAN puts the magnetic metals Cr, Fe and Co too low in energy beside many of their compounds, so one that has been made can seem unstable, most of all where that element is among its competing phases.", "r²SCAN can give a metal moments that are too large, or that the real one lacks, and can choose the wrong order."], "structure": {"cell": {"a": 4.154, "c": 5.868}, "sites": [["V", "4i", 0, 0.5, 0.2461], ["Fe", "1a", 0, 0, 0], ["Fe", "1b", 0, 0, 0.5], ["Fe", "1c", 0.5, 0.5, 0], ["Ru", "1d", 0.5, 0.5, 0.5]], "relaxed_in": "r²SCAN", "starting_structure": "a calculated one from the Alexandria database"}, "values": {"anisotropy_constant_MJ_per_m3": -0.072, "anisotropy_energy_meV_per_magnetic_atom": -0.0065, "easy_plane_at_right_angles_to": "c", "direction_is_clear_of_the_k_point_error": true, "field_that_turns_it_out_of_the_plane_T": 0.48, "spin_magnetisation_T": 0.38, "orbital_moments_μB": {"spins along c": {"V": -0.02, "Fe1": 0.04, "Fe2": 0.043, "Fe3": 0.038, "Ru": 0.018}, "spins along a": {"V": -0.02, "Fe1": 0.041, "Fe2": 0.044, "Fe3": 0.038, "Ru": 0.018}}}, "ground_state": {"method": "r²SCAN", "program": "dft", "energy_above_hull_meV_per_atom": 117, "magnetic_order": "ferrimagnetic"}, "notes_on_the_results": {"notes": ["In the calculated order, spins are opposed in all of the Fe1–V pairs at 2.53 Å and in all of the Fe3–V pairs at 2.53 Å. An element's sites are numbered as they come in the structure. The real crystal's pattern can be another.", "Spin–orbit coupling is added to the collinear state by second variation. In r²SCAN the spin moments within atomic spheres are V −0.79, Fe1 2.36, Fe2 2.42, Fe3 2.26, Ru 0.34 μB. The magnetic atoms are taken to be those of V, Fe1, Fe2 and Fe3.", "The spins lie in the plane at right angles to c. Along c they cost 0.0065 meV per magnetic atom more, so K = −0.072 MJ/m³, to within about 0.025 from the k-points and how they are summed.", "In meV per magnetic atom, the energy along a less that along c is made of −0.0043 from spin–orbit coupling in second variation with smearing, −0.0022 from removing the smearing and +0.0000 from the dipolar fields between the atoms (without a sample's shape). Half the change in each element's spin–orbit energy is V +0.0015, Fe −0.0061, Ru +0.0002. That splits what two elements cause together equally between them, and would add up to the first part if second order were exact. The shares leave out what removing the smearing adds, so they are at best a rough guide to which element causes the anisotropy.", "Orbital moments are means over a site's atoms, projected on orthogonalised (Löwdin) atomic orbitals, in second variation, and positive where parallel to the atom's spin.", "As a magnet it has no easy axis, and so no magnetic hardness.", "The dipolar part is summed over the spin density of the run without spin–orbit coupling. It leaves out each atom's field on itself, taking an atom to be all the points that lie nearest to it.", "In its projected form, r²SCAN sees the spin density only along the direction that is being tested, so a tilt of the spins away from that direction has no exchange field. Symmetry lets the spins cant when they lie along some of these directions. The projected form leaves out the energy of that canting, which can exceed the whole anisotropy, and reverse its sign.", "The finest k-mesh has 4,536 points. The directions' energies are summed on it by tetrahedra, which have no smearing but converge more slowly with the k-mesh. The density, the spin and orbital moments and the elements' shares have a Gaussian smearing of 0.1 eV. The PAW data and the cutoff, of 561 eV, are the defaults of the DFT code."]}, "run_times": {"this_property": ["r²SCAN single point (8 atoms, 567 k-points, spin-polarised): 20 s on 4 vCPUs (Intel Xeon).", "NumPy and SciPy, dipolar sum over the spin density: 4 s on 4 vCPUs (Intel Xeon).", "r²SCAN single point with force-theorem magnetic anisotropy, continued from the converged state (8 atoms, 567 k-points, 4,536-point k-mesh for the non-self-consistent bands, spin-polarised): 3.9 min on 4 vCPUs (Intel Xeon).", "Together these used 17 vCPU-minutes."]}}